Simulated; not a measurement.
{"formula": "Li2ZnGe", "space_group": "F-43m", "property": "relaxed structure and ground state", "method": {"name": "SCAN", "program": "VASP 6.6.1", "in_general": "The crystal is relaxed with density functional theory in VASP, a plane-wave PAW code, using SCAN, a meta-GGA functional, with spin. DFT starts from a learned potential's guess (PET-MAD or PET-OMat) where that lies near the starting structure, and from the starting structure too where the guess goes far. A few collinear magnetic orders are tried wherever a moment survives, and the relaxation keeps the starting symmetry unless such an order lowers it. All this is at 0 K, for perfectly ordered crystals, without zero-point energy, spin–orbit coupling, a Hubbard U or long-range dispersion forces. VASP gives the energies, forces and stresses, and our own optimiser moves the atoms and the cell, with the stress corrected for the finite cutoff."}, "structure": {"cell": {"a": 6.076}, "sites": [["Li", "4a", 0, 0, 0], ["Li", "4c", 0.25, 0.25, 0.25], ["Zn", "4b", 0.5, 0.5, 0.5], ["Ge", "4d", 0.75, 0.75, 0.75]], "relaxed_in": "SCAN", "starting_structure": "a measured one from the Crystallography Open Database", "before_relaxation": {"space_group": "F-43m", "cell": {"a": 6.114}, "sites": [["Li", "4a", 0, 0, 0], ["Li", "4c", 0.25, 0.25, 0.25], ["Zn", "4b", 0.5, 0.5, 0.5], ["Ge", "4d", 0.75, 0.75, 0.75]]}}, "values": {"volume_Å3_per_atom": 14.02, "density_g_per_cm3": 4.5, "formation_energy_eV_per_atom": -0.364, "band_gap_eV": 0.0, "magnetic_order": "none"}, "measured": ["Measured at an unlisted temperature: a = 6.114 Å (Solid State Sciences 8, 208, 2006; COD 1528672). The relaxed volume is 1.9% smaller."], "notes_on_the_results": {"notes": ["Relaxed Li₂ZnGe: space group F-43m, 4 atoms in the primitive cell, 14.02 Å³ per atom, 4.50 g/cm³", "Neighbours: Li1 has 4 Li at 2.63 Å, 4 Ge at 2.63 Å and 6 Zn at 3.04 Å. Li2 has 4 Li at 2.63 Å, 4 Zn at 2.63 Å and 6 Ge at 3.04 Å. Zn has 10 Li (4 at 2.63 and 6 at 3.04 Å) and 4 Ge at 2.63 Å. Ge has 10 Li (4 at 2.63 and 6 at 3.04 Å) and 4 Zn at 2.63 Å.", "Formation energy: −0.364 eV per atom, from bcc Li (space group Im-3m), hcp Zn (space group P6_3/mmc) and Ge (space group Fd-3m).", "Magnetism: no moments survive from a start with parallel spins.", "Band gap (SCAN): none, or under 0.05 eV, as the valence and conduction bands touch or nearly do. The density of states at the Fermi level, averaged over about 0.1 eV, is 0.02 per eV per atom."]}, "run_times": {"this_calculation": ["VASP, SCAN single point (4 atoms, 5×5×5 k-mesh, spin-polarised, light settings): 75 s on 4 vCPUs (Intel Xeon).", "The learned potential PET-OMat, finite-difference Hessian to precondition DFT's relaxation, 2 runs (4 atoms): 8 to 9 s each on 4 vCPUs (Intel Xeon).", "VASP, SCAN relaxation (4 atoms, 7×7×7 k-mesh, 3 steps): 3.6 min on 4 vCPUs (Intel Xeon).", "VASP, SCAN relaxation (4 atoms, 2,000 k-points, 3 steps): 4.1 min on 16 vCPUs (AMD EPYC).", "VASP, SCAN single point with band energies (4 atoms, 9×9×9 k-mesh, bands at 318 k-points): 8.6 min on 4 vCPUs (AMD EPYC).", "Together these used 2.0 vCPU-hours."]}}